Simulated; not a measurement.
{"series": "Sr on Zn's site in different crystals, at a charge of 0, as a scatterer of heat", "what_changes": "the host, in order of its own conductivity", "about": "These values are gathered from the members' own records, and the series may have further members that aren't given here. A pair of members is compared in the methods that have both. The methods disagree on it if two put it in opposite orders, each by more than any stated margin, and it's otherwise too close to tell if one is within that margin. Signs are counted likewise. A percentage is null where the mean size is within the margin. Agreement between methods doesn't show that they're right.", "quantities": [{"quantity": "the thermal resistivity that 1e20 defects per cm³ add at 300 K, in m K/kW", "methods_and_checks": ["Each value is from VASP's force constants in that method, our T-matrix for one defect, and phono3py's Boltzmann equation, with our own sum over the three lowest branches. HSE06 and PBEsol take part of their force constants from r²SCAN, so the three aren't independent. Scattering by free carriers is left out, and for dopants that give them the measured added resistivity is typically four times r²SCAN's. For other impurities r²SCAN's is typically off by a factor of 1.6, either way. Both missed our pass mark of 1.5. Defects nearly always lower the conductivity, so the tally of signs says little here."], "members": [{"member": "ordered InGaZnO4", "r²SCAN": 20.4, "HSE06": 16.8, "PBEsol": 19.4}, {"member": "ZnO", "r²SCAN": 14.3, "HSE06": 12.5, "PBEsol": 14.0}], "agreement": {"all methods": {"on_each_member's_sign": {"agree": 2, "disagree": 0}, "on_each_pair's_order": {"agree": 1, "disagree": 0}}, "HSE06 against r²SCAN": {"on_each_member's_sign": {"agree": 2, "disagree": 0}, "on_each_pair's_order": {"agree": 1, "disagree": 0}, "mean_difference": -2.7, "mean_absolute_difference_as_percent_of_the_mean_size": 15.6, "mean_absolute_difference_in_changes_between_members_as_percent_of_their_mean_size": 29.5}, "PBEsol against r²SCAN": {"on_each_member's_sign": {"agree": 2, "disagree": 0}, "on_each_pair's_order": {"agree": 1, "disagree": 0}, "mean_difference": -0.65, "mean_absolute_difference_as_percent_of_the_mean_size": 3.7, "mean_absolute_difference_in_changes_between_members_as_percent_of_their_mean_size": 11.5}}}, {"quantity": "the fall in the conductivity, as a mean over directions, at 300 K with 1e20 defects per cm³, in per cent", "methods_and_checks": ["Each value is from VASP's force constants in that method, our T-matrix for one defect, and phono3py's Boltzmann equation, with our own sum over the three lowest branches. HSE06 and PBEsol take part of their force constants from r²SCAN, so the three aren't independent. Scattering by free carriers is left out, and for dopants that give them the measured added resistivity is typically four times r²SCAN's. For other impurities r²SCAN's is typically off by a factor of 1.6, either way. Both missed our pass mark of 1.5. Defects nearly always lower the conductivity, so the tally of signs says little here."], "members": [{"member": "ordered InGaZnO4", "r²SCAN": 33.5, "HSE06": 30.0, "PBEsol": 31.1}, {"member": "ZnO", "r²SCAN": 39.5, "HSE06": 39.1, "PBEsol": 38.1}], "agreement": {"margin": 1.0, "all methods": {"on_each_member's_sign": {"agree": 2, "disagree": 0}, "on_each_pair's_order": {"agree": 1, "disagree": 0}}, "HSE06 against r²SCAN": {"on_each_member's_sign": {"agree": 2, "disagree": 0}, "on_each_pair's_order": {"agree": 1, "disagree": 0}, "mean_difference": -1.95, "mean_absolute_difference_as_percent_of_the_mean_size": 5.3, "mean_absolute_difference_in_changes_between_members_as_percent_of_their_mean_size": 51.7}, "PBEsol against r²SCAN": {"on_each_member's_sign": {"agree": 2, "disagree": 0}, "on_each_pair's_order": {"agree": 1, "disagree": 0}, "mean_difference": -1.9, "mean_absolute_difference_as_percent_of_the_mean_size": 5.2, "mean_absolute_difference_in_changes_between_members_as_percent_of_their_mean_size": 16.7}}}, {"quantity": "the guest's mean stiffness against being moved alone, as a change in per cent from that of the atom that it replaces", "methods_and_checks": ["Each value is from VASP's force constants in that method, our T-matrix for one defect, and phono3py's Boltzmann equation, with our own sum over the three lowest branches. HSE06 and PBEsol take part of their force constants from r²SCAN, so the three aren't independent. Scattering by free carriers is left out, and for dopants that give them the measured added resistivity is typically four times r²SCAN's. For other impurities r²SCAN's is typically off by a factor of 1.6, either way. Both missed our pass mark of 1.5."], "members": [{"member": "ordered InGaZnO4", "r²SCAN": 25.0, "HSE06": 25.0, "PBEsol": 26.0}, {"member": "ZnO", "r²SCAN": 6.0, "HSE06": 9.0, "PBEsol": 9.0}], "agreement": {"margin": 2.0, "all methods": {"on_each_member's_sign": {"agree": 2, "disagree": 0}, "on_each_pair's_order": {"agree": 1, "disagree": 0}}, "HSE06 against r²SCAN": {"on_each_member's_sign": {"agree": 2, "disagree": 0}, "on_each_pair's_order": {"agree": 1, "disagree": 0}, "mean_difference": 1.5, "mean_absolute_difference_as_percent_of_the_mean_size": 9.7, "mean_absolute_difference_in_changes_between_members_as_percent_of_their_mean_size": 15.8}, "PBEsol against r²SCAN": {"on_each_member's_sign": {"agree": 2, "disagree": 0}, "on_each_pair's_order": {"agree": 1, "disagree": 0}, "mean_difference": 2.0, "mean_absolute_difference_as_percent_of_the_mean_size": 12.9, "mean_absolute_difference_in_changes_between_members_as_percent_of_their_mean_size": 10.5}}}]}